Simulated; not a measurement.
{"formula": "MgO", "space_group": "Fm-3m", "property": "the thermal expansion, the Grüneisen parameter, and the volume and bulk modulus when warm", "method": {"name": "quasi-harmonic phonons, starting from the crystal as relaxed in r²SCAN", "program": "The DFT code; the learned potential PET-OMAD; the learned potential PET-MAD; the learned potential PET-OMat", "settings": {"functional": "PBEsol", "axes": false}, "run_in": "PBEsol", "by_quantity": ["bulk modulus: PBEsol, Reuss's bound at 300 K, on the crystal relaxed again in that", "Grüneisen parameter, linear thermal expansion: PBEsol, quasi-harmonic to first order, at 300 K, on the crystal relaxed again in that", "heat capacity: PBEsol, quasi-harmonic to first order, at constant pressure, with the electrons' part, if any, at 300 K, on the crystal relaxed again in that", "mean linear thermal expansion: PBEsol, quasi-harmonic to first order, on the crystal relaxed again in that"], "in_general": "Phonons at a few wavevectors are calculated with the crystal pulled and pushed, after relaxing it in the chosen functional. Grüneisen's relation gives the expansion, at the volume of 0 K. Further anharmonicity and magnetic disorder are left out. For 50 simple crystals at 300 K, PBEsol and r²SCAN were typically 5–10% off measurement, and one time in ten a quarter off (Adachi, 2009; Corruccini and Gniewek, 1961; others). The DFT code gives the forces and stresses. Our own scripts take the compliance and the phonons by finite differences, and sum over the modes. Learned potentials, on structures that they relaxed, usually guide the choice of wavevectors and swelling.", "caveats": ["Learned potentials only chose its wavevectors and screened its stability.", "This first-order formula was chosen here over the full quasi-harmonic one because it matched measured expansions better, and this crystal may have been among those compared."]}, "caution": "Some of these results are doubtful; see the notes after them.", "values": {"mean_linear_thermal_expansion_at_300_K_by_PBEsol_in_10⁻⁶/K": 11.6, "mean_linear_thermal_expansion_from_300_to_1000_K_by_PBEsol_in_10⁻⁶/K": 14.0, "mean_Grüneisen_parameter_at_300_K_by_PBEsol": 1.6, "thermal_pressure_coefficient_at_300_K_by_PBEsol_in_MPa/K": 5.28, "Reuss_bulk_modulus_at_300_K_by_PBEsol_in_GPa": "148.5 (and 157.5 at 0 K without vibrations)", "heat_capacity_at_constant_pressure_at_300_K_by_PBEsol_in_J/(K·mol_of_atoms)": 19.2, "volume_at_300_K_with_vibrations_by_PBEsol_in_Å³_per_atom": "9.52 (and 9.36 without them)", "mean_linear_thermal_expansion_at_300_K_in_the_full_quasi-harmonic_approximation_by_PBEsol_in_10⁻⁶/K": 12.2, "share_of_the_positive_part_of_the_expansion_at_300_K_that_modes_with_a_negative_Grüneisen_parameter_cancel_by_PBEsol_in_%": 0}, "structure": {"cell": {"a": 4.204}, "sites": [["Mg", "4a", 0, 0, 0], ["O", "4b", 0.5, 0.5, 0.5]], "relaxed_in": "r²SCAN", "starting_structure": "a measured one from the Crystallography Open Database"}, "notes_on_the_results": {"notes": ["Thermal expansion, quasi-harmonic to first order, in the DFT code with PBEsol, after relaxing the crystal again in that method, to 9.36 Å³ per atom. The phonons are frozen waves at 2 special wavevectors, in supercells of up to 8 atoms, with the crystal pulled and pushed by up to 0.8%. The wavevectors were chosen by the learned potentials PET-OMAD and PET-MAD, which give 11.5 and 11.5 × 10⁻⁶/K for the mean coefficient, on structures that the potentials relaxed and DFT didn't. In our tests such a set typically missed a denser one's mean coefficient by 1%, and one time in ten by 4%.", "At 300 K the mean linear coefficient is 11.6 × 10⁻⁶/K. The mean coefficient is 2.8 at 100 K, 8.7 at 200 K, 13.0 at 400 K, 13.7 at 500 K, 14.4 at 700 K, 14.8 at 1000 K and 15.0 at 1300 K, and averages 14.0 from 300 to 1000 K. The modes and the stiffness are kept as at 0 K, so a real crystal's coefficient usually rises further when hot.", "At 300 K the coefficient is the mean Grüneisen parameter, 1.60, times the heat capacity, 3.31 J/(K cm³), over three times the bulk modulus, 151.2 GPa by Reuss's bound, all at the volume that zero-point motion gives at 0 K. The first two multiply to the thermal pressure coefficient, by which the pressure rises at fixed volume: 5.28 MPa/K. The full quasi-harmonic approximation, which lets the crystal soften as it swells and here, as a simplification, takes each frequency as a straight line in the strain, gives 12.2 × 10⁻⁶/K, and in insulators tends to overshoot.", "The lowest third of the modes, at 264 cm⁻¹ on average and with 82% of their kinetic energy on Mg, have a Grüneisen parameter of 1.47, and add 4.1 × 10⁻⁶/K to the mean coefficient. For the middle third (384 cm⁻¹, 60% on O) those are 2.08 and 5.1, and for the highest (497 cm⁻¹, 73% on O) 1.20 and 2.4. In our test, a finer set of wavevectors typically moved such a parameter by under 0.1, but by up to 0.4, and a frequency by up to 6%. No mode at these wavevectors has a negative Grüneisen parameter.", "Zero-point motion changes the static crystal's volume by +1.21%, and warming to 300 K by a further +0.51%, which makes 9.52 Å³ per atom. That takes the bulk modulus from the static crystal's 157.5 GPa to 148.5. The heat capacity at 300 K is 18.9 J/(K·mol of atoms) at constant volume, and 19.2 at constant pressure.", "The calculated modes' frequencies follow, in cm⁻¹ at the volume of 0 K, with each one's Grüneisen parameter under an even pressure in brackets. At q = (1/4, 1/4, 1/4), which stands for 25.0% of the zone: 2 × 176 (1.89), 316 (1.05), 2 × 369 (2.29), 652 (1.06). At q = (3/4, 1/4, 1/4), which stands for 75.0% of the zone: 271 (1.23), 317 (1.60), 392 (2.12), 420 (2.05), 433 (1.02), 536 (1.09). Here q is in the reciprocal axes of the conventional cell.", "In DFT the crystal is stable at the wavevectors that were calculated, near the volume that zero-point motion gives it, and hasn't been tested elsewhere. It is stable throughout the zone in the learned potentials PET-OMAD, PET-MAD and PET-OMat, on structures that the potentials relaxed and DFT didn't. Left out are defects, melting and other changes of phase, and any anharmonicity beyond the modes' shift with strain."], "on_the_method": {"caveats": ["The wavevectors were chosen by the learned potentials PET-OMAD and PET-MAD, which give 11.5 and 11.5 × 10⁻⁶/K for the mean coefficient, on structures that the potentials relaxed and DFT didn't. In our tests such a set typically missed a denser one's mean coefficient by 1%, and one time in ten by 4%.", "For the middle third (384 cm⁻¹, 60% on O) those are 2.08 and 5.1, and for the highest (497 cm⁻¹, 73% on O) 1.20 and 2.4. In our test, a finer set of wavevectors typically moved such a parameter by under 0.1, but by up to 0.4, and a frequency by up to 6%."]}}, "run_times": {"this_calculation": ["PBEsol single point, 14 runs: from 1 s (2 atoms, 8×8×8 k-mesh) to 8 s (8 atoms, 128 k-points) on 4 vCPUs (Intel Xeon), summing to 35 s.", "PBEsol relaxation (2 atoms, 8×8×8 k-mesh, 4 steps): 5 s on 4 vCPUs (Intel Xeon).", "The learned potential PET-OMAD, relaxation, and quasi-harmonic phonons in supercells (2-atom unit cell): 31 s on 4 vCPUs (AMD EPYC).", "The learned potential PET-MAD, relaxation, and quasi-harmonic phonons in supercells (2-atom unit cell): 40 s on 4 vCPUs (AMD EPYC).", "The learned potential PET-OMat, relaxation, and quasi-harmonic phonons in supercells (2-atom unit cell): 24 s on 4 vCPUs (AMD EPYC).", "Together these used 9.0 vCPU-minutes."]}}